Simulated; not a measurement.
{"formula": "CaTiSb(PO4)3", "space_group": "R3c", "property": "relaxed structure and formation energy", "method": {"name": "r²SCAN", "program": "dft", "known_error": "On oxides and halides in our tests, it missed measured formation enthalpies by 0.07 eV per atom and volumes by 1% on average. Its competing phases and elements may have used any of our builds. Put on one zero, their energies agreed within 0.13 meV per atom in nine of ten, but about one magnetic run in fifty ended in another state."}, "notes": ["A learned potential took the relaxation's first steps, and DFT finished it. No distortion of lower symmetry was looked for, except any that an order of spins or orbitals brings, so the crystal may be unstable against one.", "The values with spin–orbit coupling rest on a further run, with no atom moved. All the others leave it out.", "The hull is built from a list of measured and predicted phases of these elements, in the same method. Most of those were relaxed by a learned potential and then loosely by DFT, which in a few left the potential's cell as it was.", "In our tests the cohesive energies of 22 transition metals missed by 0.4 eV per atom on average, and a compound carries its elements' errors in proportion.", "A label such as O1 counts that element's sites, in the structure's order.", "Our list of phases has no other structure of this formula, so none was compared.", "The relaxed crystal is itself among the listed phases, one from the Materials Project.", "The gap in r²SCAN is typically 20 to 30% too narrow, by our tests."], "structure": {"cell": {"a": 8.821, "c": 21.826}, "sites": [["Ca", "6a", 0, 0, -0.0014], ["Ti", "6a", 0, 0, 0.1494], ["Sb", "6a", 0, 0, 0.3569], ["P", "18b", 0.0365, 0.2895, 0.2563], ["O", "18b", 0.031, 0.1954, 0.195], ["O", "18b", 0.0609, 0.2578, 0.9407], ["O", "18b", 0.1046, 0.2114, 0.3052], ["O", "18b", 0.1811, 0.483, 0.2503]], "relaxed_in": "r²SCAN", "before_relaxation": {"source": "a calculated one from the Alexandria database", "space_group": "R3c", "cell": {"a": 8.9, "c": 22.14}, "sites": [["Ca", "6a", 0, 0, 0], ["Ti", "6a", 0, 0, 0.1506], ["Sb", "6a", 0, 0, 0.358], ["P", "18b", 0.0337, 0.2906, 0.2562], ["O", "18b", 0.03, 0.1949, 0.1956], ["O", "18b", 0.0579, 0.2513, 0.9384], ["O", "18b", 0.0975, 0.2129, 0.3059], ["O", "18b", 0.1795, 0.4835, 0.2503]]}}, "values": {"formation_energy_eV_per_atom": -2.563, "energy_above_hull_meV_per_atom": 65, "cohesive_energy_eV_per_atom": 5.54, "band_gap_eV": 2.58, "gap_is_direct": false, "least_direct_gap_eV": 2.6, "density_g_per_cm3": 3.35, "volume_Å3_per_atom": 13.62, "magnetic_order": "none", "formation_energy_with_spin_orbit_eV_per_atom": -2.56, "band_gap_with_spin_orbit_eV": 2.57, "least_direct_gap_with_spin_orbit_eV": 2.59, "dimensions_of_bonding": 3, "is_polar": true, "nearest_neighbours_Å": {"P–O": 1.51, "Ti–O": 1.89, "Sb–O": 1.97, "Ca–O": 2.39}, "neighbours": {"Ca": "6 O (3 at 2.39 and 3 at 2.42 Å) [CaO₆ octahedron, angles 66 to 100°]", "Ti": "6 O (3 at 1.89 and 3 at 2.08 Å) [TiO₆ octahedron, angles 77 to 95°]", "Sb": "6 O (3 at 1.97 and 3 at 2.75 Å) [SbO₃ trigonal pyramid]", "P": "4 O at 1.51 to 1.56 Å", "O1": "1 P at 1.56 Å and 1 Ti at 1.89 Å (P–O–Ti 153°)", "O2": "1 P at 1.51 Å, 1 Ca at 2.42 Å and 1 Sb at 2.75 Å", "O3": "1 P at 1.55 Å and 1 Sb at 1.97 Å (P–O–Sb 136°)", "O4": "1 P at 1.54 Å, 1 Ti at 2.08 Å (P–O–Ti 131°) and 1 Ca at 2.39 Å"}, "shortest_distances_of_other_pairs_Å": {"Ca–Sb": 3.09, "Ca–Ti": 3.29}, "lowest_mixture_of_other_formulas": [{"formula": "CaTi4(PO4)6", "space_group": "R-3", "share_of_atoms": 0.486, "formation_energy_eV_per_atom": -2.848, "structure_is_from": "the Materials Project"}, {"formula": "SbPO4", "space_group": "P2_1/m", "share_of_atoms": 0.25, "formation_energy_eV_per_atom": -2.025, "structure_is_from": "the Materials Project"}, {"formula": "Ca2P2O7", "space_group": "P4_1", "share_of_atoms": 0.229, "formation_energy_eV_per_atom": -3.003}, {"formula": "Sb2O3", "space_group": "Fd-3m", "share_of_atoms": 0.035, "formation_energy_eV_per_atom": -1.406, "structure_is_from": "the Materials Project"}], "energy_above_that_mixture_meV_per_atom": 65}, "notes_on_the_results": {"notes": ["Through its 6 O, Ca shares faces with 1 Ti and 1 Sb, and corners with 6 P. Through its 6 O, Ti shares a face with 1 Ca, and corners with 6 P. Through its 6 O, Sb shares a face with 1 Ca, and corners with 6 P. Through its 4 O, P shares corners with 2 Ca, 2 Ti and 2 Sb.", "The formation energy is relative to fcc Ca, ω-Ti (lower in r²SCAN than its usual form), rhombohedral Sb, black P (measured enthalpies usually start from red P or else from white P, which lies higher) and O₂ molecules.", "No moments survive from a start with parallel spins.", "The band gap is indirect, from the zone-boundary point k = (0, 0.5, 1) to Γ. The least direct gap lies at the zone-boundary point k = (0, 0.5, 1). Here k is in the reciprocal axes of the conventional cell."]}, "run_times": {"relaxation_and_ground_state": ["The learned potential PET-MAD, first guess at the structure, which DFT may not use (36 atoms): 13 s on 4 vCPUs (Intel Xeon).", "r²SCAN single point, 2 runs (36 atoms): 18 s (16 k-points) and 32 s (3×3×3 k-mesh, spin-polarised) on 4 vCPUs (AMD EPYC).", "r²SCAN single point (36 atoms, 108 k-points): 13 s on 16 vCPUs (AMD EPYC).", "r²SCAN relaxation (36 atoms, 3×3×3 k-mesh, 7 steps): 15 s on 16 vCPUs (AMD EPYC).", "r²SCAN single point with band energies, 2 runs (36 atoms, 3×3×3 k-mesh): 17 s (bands at 31 k-points) and 21 s (bands at 36 k-points) on 16 vCPUs (AMD EPYC).", "r²SCAN+SOC single point with band energies (36 atoms, 16 k-points, bands at 10 k-points): 25 s on 16 vCPUs (AMD EPYC).", "Together these used 28 vCPU-minutes."]}}